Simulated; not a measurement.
{"formula": "Zr3Ru5Si2", "space_group": "P4/mbm", "property": "relaxed structure and formation energy", "method": {"name": "r²SCAN", "program": "dft", "known_error": "On alloys and other crystals with few anions or none in our tests, it missed measured formation enthalpies by 0.05 eV per atom and volumes by 1.5% on average. Its competing phases and elements may have used any of our builds. Put on one zero, their energies agreed within 0.13 meV per atom in nine of ten, but about one magnetic run in fifty ended in another state."}, "notes": ["A learned potential took the relaxation's first steps, and DFT finished it. No distortion of lower symmetry was looked for, except any that an order of spins or orbitals brings, so the crystal may be unstable against one.", "The hull is built from a list of measured and predicted phases of these elements, in the same method. Most of those were relaxed by a learned potential and then loosely by DFT, which in a few left the potential's cell as it was.", "In our tests the cohesive energies of 22 transition metals missed by 0.4 eV per atom on average, and a compound carries its elements' errors in proportion.", "The states at the Fermi level are averaged over about 0.1 eV.", "A label such as Zr1 counts that element's sites, in the structure's order.", "The formation energy is relative to ω-Zr (lower in r²SCAN than its usual form), hcp Ru and diamond Si.", "Our list of phases has no other structure of this formula, so none was compared."], "structure": {"cell": {"a": 9.818, "c": 3.276}, "sites": [["Zr", "2a", 0, 0, 0], ["Zr", "4g", 0.1733, 0.6733, 0], ["Ru", "2c", 0, 0.5, 0.5], ["Ru", "8j", 0.07, 0.2131, 0.5], ["Si", "4g", 0.3748, 0.8748, 0]], "relaxed_in": "r²SCAN", "before_relaxation": {"source": "a calculated one from the Alexandria database", "space_group": "P4/mbm", "cell": {"a": 9.844, "c": 3.316}, "sites": [["Zr", "2a", 0, 0, 0], ["Zr", "4g", 0.1734, 0.6734, 0], ["Ru", "2c", 0, 0.5, 0.5], ["Ru", "8j", 0.0696, 0.2131, 0.5], ["Si", "4g", 0.3751, 0.8751, 0]]}}, "values": {"formation_energy_eV_per_atom": -0.8, "energy_above_hull_meV_per_atom": 0, "cohesive_energy_eV_per_atom": 6.59, "band_gap_eV": 0.0, "states_at_fermi_level_per_eV_per_atom": 0.19, "unenhanced_sommerfeld_coefficient_mJ_per_K2_per_mol_of_atoms": 0.44, "density_g_per_cm3": 8.79, "volume_Å3_per_atom": 15.79, "magnetic_order": "none", "dimensions_of_bonding": 3, "is_polar": false, "nearest_neighbours_Å": {"Ru–Si": 2.34, "Zr–Ru": 2.74, "Zr–Si": 2.8}, "neighbours": {"Zr1": "8 Ru at 2.74 Å and 6 Zr (2 at 3.28 and 4 at 3.63 Å)", "Zr2": "3 Si (1 at 2.80 and 2 at 2.97 Å), 10 Ru (2 at 2.91, 4 at 3.03 and 4 at 3.10 Å) and 4 Zr (2 at 3.28 and 2 at 3.63 Å)", "Ru1": "4 Si at 2.39 Å, 4 Ru at 2.90 Å and 4 Zr at 2.91 Å", "Ru2": "2 Si at 2.34 Å (89° apart), 6 Zr (2 at 2.74, 2 at 3.03 and 2 at 3.10 Å) and 4 Ru (1 at 2.90, 1 at 3.01 and 2 at 3.11 Å)", "Si": "6 Ru (4 at 2.34 and 2 at 2.39 Å) and 3 Zr (1 at 2.80 and 2 at 2.97 Å)"}, "shortest_distances_of_other_pairs_Å": {"Si–Si": 3.28}, "lowest_mixture_of_other_formulas": [{"formula": "Ru2ZrSi", "space_group": "Fm-3m", "share_of_atoms": 0.8, "formation_energy_eV_per_atom": -0.794, "structure_is_from": "the Materials Project"}, {"formula": "ZrRu", "space_group": "Pm-3m", "share_of_atoms": 0.2, "formation_energy_eV_per_atom": -0.72, "structure_is_from": "the Materials Project"}], "energy_above_that_mixture_meV_per_atom": -20}, "notes_on_the_results": {"notes": ["The relaxed crystal is itself among the listed phases, one from Alexandria.", "No lower state came from starting with parallel or opposed spins. The first, coarse run had moments, which died in the relaxation.", "It has no gap, as the valence and conduction bands overlap, by at least 0.36 eV."]}, "run_times": {"relaxation_and_ground_state": ["The learned potential PET-MAD, first guess at the structure, which DFT may not use (20 atoms): 13 s on 4 vCPUs (AMD EPYC).", "r²SCAN single point, 6 runs (20 atoms): from 16 s (96 k-points, light settings) to 49 s (108 k-points, spin-polarised, light settings) on 4 vCPUs, summing to 2.9 min.", "r²SCAN single point, 5 runs: from 12 s (20 atoms, 288 k-points) to 42 s (40 atoms, 48 k-points, spin-polarised, light settings) on 16 vCPUs (AMD EPYC), summing to 1.8 min.", "r²SCAN relaxation, 2 runs (20 atoms, 126 k-points, spin-polarised, 6 steps): 46 to 48 s each on 16 vCPUs.", "r²SCAN single point with band energies, 3 runs (20 atoms, 144 k-points): from 10 s (bands at 26 k-points) to 27 s (bands at 265 k-points) on 16 vCPUs (AMD EPYC), summing to 52 s.", "r²SCAN single point with band energies (20 atoms, 144 k-points, bands at 6 k-points): 28 s on 4 vCPUs (AMD EPYC).", "Together these used 82 vCPU-minutes."]}}